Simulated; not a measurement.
{"formula": "KCoAu3(CN)6", "space_group": "P312", "property": "infrared spectrum", "method": {"name": "r²SCAN, from the harmonic vibrations at Γ and the Born charges, with those charges from Berry phases, and with the electronic permittivity in HSE06", "program": "dft", "known_error": "In our tests of r²SCAN on 200 measured infrared and Raman lines of 41 crystals, half of the frequencies were within 1.6% and nine in ten within 7%, soft ones worst, but no intensity was compared with a measurement; none of those tests was on a magnet."}, "notes": ["By symmetry, the optical modes are 7A1, seen in Raman spectra alone; 9A2, seen in infrared spectra alone; and 16E, seen in both Raman and infrared spectra.", "Only a few kinds of bond are examined in naming a mode's motion, so it may also stretch others.", "The lines are at their harmonic, transverse frequencies. Stability away from Γ wasn't calculated. Intensities are areas, averaged over directions and for a mole of the formula as it's written. A relative one has the largest as 100, and is null where symmetry forbids the line. Brackets give the direction of the field that is absorbed. Only the main shares of the kinetic energy are given.", "The values leave out spin–orbit coupling.", "The remaining notes are on the crystal's structure and ground state.", "r²SCAN can choose the wrong magnetic order, or give one to a crystal that really has none.", "r²SCAN puts the magnetic metals Cr, Fe and Co too low in energy beside many of their compounds, so this crystal's energy above the hull may be too high."], "caution": "The crystal's structure or ground state is in some doubt; see the notes after the results.", "structure": {"cell": {"a": 6.822, "c": 7.734}, "sites": [["K", "1a", 0, 0, 0], ["Co", "1c", "1/3", "2/3", 0], ["Au", "3k", 0.8288, 0.1712, 0.5], ["C", "6l", 0.3401, 0.0128, 0.7147], ["N", "6l", 0.0855, 0.4203, 0.8388]], "relaxed_in": "r²SCAN", "starting_structure": "a measured one from the Crystallography Open Database"}, "values": {"infrared_active_lines": 25, "strongest_line_cm-1": 2193, "its_intensity_km_per_mol": 892, "total_intensity_km_per_mol": 2106, "highest_polar_longitudinal_frequency_cm-1": 2213, "lines": [{"frequency_cm-1": 40, "symmetry": "A2 (∥ c)", "relative_intensity": 0, "raman_active": false, "kinetic_energy": "Au 87%"}, {"frequency_cm-1": 41, "symmetry": "E (⊥ c)", "relative_intensity": 0, "raman_active": true, "kinetic_energy": "Au 88%"}, {"frequency_cm-1": 52, "symmetry": "E (⊥ c)", "relative_intensity": 0, "raman_active": true, "kinetic_energy": "Au 79%"}, {"frequency_cm-1": 52, "symmetry": "A1", "relative_intensity": null, "raman_active": true, "kinetic_energy": "Au 97%"}, {"frequency_cm-1": 66, "symmetry": "A2 (∥ c)", "relative_intensity": 1, "raman_active": false, "kinetic_energy": "K 43%, N 37%, C 16%"}, {"frequency_cm-1": 91, "symmetry": "E (⊥ c)", "relative_intensity": 2, "raman_active": true, "kinetic_energy": "K 46%, N 29%"}, {"frequency_cm-1": 121, "symmetry": "E (⊥ c)", "relative_intensity": 0, "raman_active": true, "kinetic_energy": "N 47%, C 20%, K 16%", "motion": "shifts CN groups"}, {"frequency_cm-1": 138, "symmetry": "A2 (∥ c)", "relative_intensity": 1, "raman_active": false, "kinetic_energy": "K 46%, N 36%"}, {"frequency_cm-1": 143, "symmetry": "E (⊥ c)", "relative_intensity": 3, "raman_active": true, "kinetic_energy": "N 34%, K 23%, Co 20%"}, {"frequency_cm-1": 187, "symmetry": "A2 (∥ c)", "relative_intensity": 14, "raman_active": false, "kinetic_energy": "Co 83%, Au 16%"}, {"frequency_cm-1": 201, "symmetry": "A1", "relative_intensity": null, "raman_active": true, "kinetic_energy": "N 54%, C 45%", "motion": "shifts CN groups"}, {"frequency_cm-1": 205, "symmetry": "E (⊥ c)", "relative_intensity": 0, "raman_active": true, "kinetic_energy": "C 42%, N 39%", "motion": "shifts CN groups"}, {"frequency_cm-1": 216, "symmetry": "E (⊥ c)", "relative_intensity": 1, "raman_active": true, "kinetic_energy": "N 72%, C 19%", "motion": "shifts CN groups"}, {"frequency_cm-1": 230, "symmetry": "A1", "relative_intensity": null, "raman_active": true, "kinetic_energy": "N 66%, C 34%", "motion": "shifts CN groups"}, {"frequency_cm-1": 249, "symmetry": "A2 (∥ c)", "relative_intensity": 8, "raman_active": false, "kinetic_energy": "N 70%, C 20%", "motion": "shifts CN groups"}, {"frequency_cm-1": 251, "symmetry": "E (⊥ c)", "relative_intensity": 42, "raman_active": true, "kinetic_energy": "Co 42%, N 40%, C 15%"}, {"frequency_cm-1": 333, "symmetry": "E (⊥ c)", "relative_intensity": 0, "raman_active": true, "kinetic_energy": "C 68%, N 32%", "motion": "turns CN groups"}, {"frequency_cm-1": 339, "symmetry": "A2 (∥ c)", "relative_intensity": 0, "raman_active": false, "kinetic_energy": "C 72%, N 28%", "motion": "turns CN groups"}, {"frequency_cm-1": 367, "symmetry": "E (⊥ c)", "relative_intensity": 0, "raman_active": true, "kinetic_energy": "N 54%, C 46%", "motion": "turns CN groups"}, {"frequency_cm-1": 369, "symmetry": "A1", "relative_intensity": null, "raman_active": true, "kinetic_energy": "N 58%, C 42%", "motion": "turns CN groups"}, {"frequency_cm-1": 436, "symmetry": "E (⊥ c)", "relative_intensity": 0, "raman_active": true, "kinetic_energy": "C 73%, N 22%", "motion": "turns CN groups"}, {"frequency_cm-1": 443, "symmetry": "A2 (∥ c)", "relative_intensity": 4, "raman_active": false, "kinetic_energy": "C 70%, N 24%", "motion": "turns CN groups"}, {"frequency_cm-1": 448, "symmetry": "E (⊥ c)", "relative_intensity": 0, "raman_active": true, "kinetic_energy": "C 78%, N 19%", "motion": "turns CN groups"}, {"frequency_cm-1": 451, "symmetry": "A1", "relative_intensity": null, "raman_active": true, "kinetic_energy": "C 78%, N 21%", "motion": "turns CN groups"}, {"frequency_cm-1": 461, "symmetry": "A2 (∥ c)", "relative_intensity": 4, "raman_active": false, "kinetic_energy": "N 48%, C 40%", "motion": "shifts CN groups"}, {"frequency_cm-1": 470, "symmetry": "E (⊥ c)", "relative_intensity": 2, "raman_active": true, "kinetic_energy": "N 47%, C 41%", "motion": "shifts CN groups"}, {"frequency_cm-1": 489, "symmetry": "E (⊥ c)", "relative_intensity": 0, "raman_active": true, "kinetic_energy": "N 57%, C 43%", "motion": "shifts CN groups"}, {"frequency_cm-1": 527, "symmetry": "A1", "relative_intensity": null, "raman_active": true, "kinetic_energy": "N 57%, C 43%", "motion": "shifts CN groups"}, {"frequency_cm-1": 2192, "symmetry": "E (⊥ c)", "relative_intensity": 50, "raman_active": true, "kinetic_energy": "C 55%, N 45%", "motion": "stretches C–N"}, {"frequency_cm-1": 2193, "symmetry": "A2 (∥ c)", "relative_intensity": 100, "raman_active": false, "kinetic_energy": "C 56%, N 44%", "motion": "stretches C–N"}, {"frequency_cm-1": 2213, "symmetry": "E (⊥ c)", "relative_intensity": 2, "raman_active": true, "kinetic_energy": "C 57%, N 43%", "motion": "stretches C–N"}, {"frequency_cm-1": 2224, "symmetry": "A1", "relative_intensity": null, "raman_active": true, "kinetic_energy": "C 57%, N 43%", "motion": "stretches C–N"}]}, "ground_state": {"method": "r²SCAN", "program": "dft", "energy_above_hull_meV_per_atom": 235, "magnetic_order": "ferromagnetic", "kind_of_order_is_decided_in_this_method": false}, "notes_on_the_results": {"notes": ["The DFT code puts the error of ε∞ from its k-points at 0.062, or 1.9% of its mean, which is within the 5% that we allow. In our tests HSE06's electronic permittivity was 5% below the measured one in MnO, and 7 to 25% below PBEsol+U's in four oxides.", "The Born charges, as means over directions and each element's atoms, are 1.23 for K, 2.25 for Co, 0.20 for Au, 0.14 for C and −0.82 for N. A line's dipole needn't follow from the mean Born charges, since their principal values run from −0.60 to 0.67 for Au, from −0.36 to 0.99 for C and from −1.51 to −0.40 for N.", "The remaining notes are on the crystal's structure and ground state.", "The magnetic order is undecided, since the lowest states are too close to rank with confidence.", "Without a U, the gap in r²SCAN of a compound with moments on an open d shell can be several times too narrow."]}, "run_times": {"this_property": ["r²SCAN finite-difference Γ-point phonons with their ground state (17 atoms, 4×4×4 k-mesh, spin-polarised): 6.9 min on 16 vCPUs (Intel Xeon).", "r²SCAN single point with Berry-phase polarisation (17 atoms, 100 k-points, spin-polarised): 45 s on 4 vCPUs (Intel Xeon).", "r²SCAN single point with Berry-phase polarisation, 17 runs (17 atoms, 100 k-points, spin-polarised): 29 to 71 s each on 16 vCPUs (Intel Xeon), summing to 13 min.", "HSE06 single point (17 atoms, 3×3×3 k-mesh, spin-polarised): 72 s on 16 vCPUs (Intel Xeon).", "HSE06 DFPT permittivity and Born charges with their ground state (17 atoms, 3×3×3 k-mesh, 4×4×4 k-mesh for the field's response in a reduced basis, 2×2×2 k-mesh for the exact exchange in that response, spin-polarised): 66 min on 32 vCPUs (Intel Xeon).", "Together these used 41 vCPU-hours."]}}